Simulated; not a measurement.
{"formula": "RhPt9Al2", "space_group": "P4/mmm", "property": "Bader charges", "method": {"name": "r²SCAN, with Bader's analysis of the density", "program": "our DFT code", "known_error": "In our tests on over 100 crystals, our DFT code's and VASP's mean charges of an element differed by 0.01 e in the median, and by about 0.3 e at most, in perchlorates, where our DFT code's match a calculation with all the electrons."}, "notes": ["Sites are numbered by element in the order of the structure's list, and are given only where an element's atoms differ by 0.05 e or more.", "A Bader charge is not an oxidation state: in a salt it's usually smaller, and in an alloy it also counts how the atoms share the space.", "Our own script averages the atoms' charges, and gives any maximum of the density on a bond between two like atoms of a non-metal or metalloid to those atoms.", "Electrons between the atoms, as in an electride, count as an atom's unless the density has a maximum there.", "The values leave out spin–orbit coupling.", "The remaining notes are on the crystal's structure and ground state.", "The magnetic orders were compared without spin–orbit coupling, which is strong on Rh, and can change which is lowest.", "r²SCAN can give a metal moments that are too large, or that the real one lacks, and can choose the wrong order."], "caution": "The crystal's structure or ground state is in some doubt; see the notes after the results.", "values": {"mean_charges_e": {"Rh": 0.31, "Pt": -0.52, "Al": 2.19}, "charges_of_unlike_sites_e": {"Pt1": -0.15, "Pt2": -0.72, "Pt3": -0.67, "Pt4": -0.44}, "mean_basin_volumes_Å3": {"Rh": 13.5, "Pt": 17.2, "Al": 5.1}}, "structure": {"cell": {"a": 3.905, "c": 11.678}, "sites": [["Rh", "1a", 0, 0, 0], ["Pt", "1c", 0.5, 0.5, 0], ["Pt", "2e", 0, 0.5, 0.5], ["Pt", "2h", 0.5, 0.5, 0.3348], ["Pt", "4i", 0, 0.5, 0.1695], ["Al", "2g", 0, 0, 0.3336]], "relaxed_in": "r²SCAN", "starting_structure": "a calculated one from the Alexandria database"}, "ground_state": {"method": "r²SCAN", "program": "our DFT code", "energy_above_hull_meV_per_atom": 31, "magnetic_order": "ferromagnetic", "kind_of_order_is_decided_in_this_method": false}, "notes_on_the_results": {"notes": ["The remaining notes are on the crystal's structure and ground state.", "The magnetic order is undecided, since the lowest states are too close to rank with confidence."]}, "run_times": {"this_property": ["Our DFT code, r²SCAN single point with Bader charges (12 atoms, 486 k-points, spin-polarised): 30 s on 16 vCPUs (AMD EPYC)."]}}